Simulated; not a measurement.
{"formula": "BSeF", "space_group": "P3m1", "property": "relaxed structure and formation energy", "method": {"name": "r²SCAN+rVV10", "program": "dft", "known_error": "On layered crystals in our tests, it missed measured formation enthalpies by 0.08 eV per atom and volumes by 1.9% on average; but in 131 F-rich crystals, r²SCAN+rVV10, mostly without a U, made every volume smaller than the measured one, by 6% on average. Its competing phases and elements may have used any of our builds. Put on one zero, their energies agreed within 0.13 meV per atom in nine of ten, but about one magnetic run in fifty ended in another state."}, "notes": ["A learned potential took the relaxation's first steps, and DFT finished it. No distortion of lower symmetry was looked for, except any that an order of spins or orbitals brings, so the crystal may be unstable against one.", "The hull is built from a list of measured and predicted phases of these elements, in the same method. Most of those were relaxed by a learned potential and then loosely by DFT, which in a few left the potential's cell as it was.", "Our list of phases has no other structure of this formula, so none was compared.", "The gap in r²SCAN+rVV10 is typically 20 to 30% too narrow, by our tests."], "values": {"formation_energy_eV_per_atom": -1.42, "energy_above_hull_meV_per_atom": 29, "cohesive_energy_eV_per_atom": 4.72, "band_gap_eV": 3.45, "gap_is_direct": false, "least_direct_gap_eV": 4.41, "density_g_per_cm3": 3.81, "volume_Å3_per_atom": 15.8, "magnetic_order": "none", "dimensions_of_bonding": 2, "is_polar": true, "nearest_neighbours_Å": {"B–F": 1.34, "B–Se": 2.1}, "neighbours": {"B": "1 F at 1.34 Å and 3 Se at 2.10 Å", "Se": "3 B at 2.10 Å", "F": "1 B at 1.34 Å"}, "lowest_mixture_of_other_formulas": [{"formula": "BF3", "space_group": "P2_1/c", "share_of_atoms": 0.444, "formation_energy_eV_per_atom": -3.015, "structure_is_from": "the Materials Project"}, {"formula": "BSe2", "space_group": "P2_1/c", "share_of_atoms": 0.333, "formation_energy_eV_per_atom": -0.17, "structure_is_from": "the Materials Project"}, {"formula": "BSe", "space_group": "C2/m", "share_of_atoms": 0.222, "formation_energy_eV_per_atom": -0.238, "structure_is_from": "our own calculations"}], "energy_above_that_mixture_meV_per_atom": 29}, "structure": {"cell": {"a": 3.276, "c": 5.102}, "sites": [["B", "1a", 0, 0, 0], ["Se", "1b", "1/3", "2/3", 0.1802], ["F", "1a", 0, 0, 0.7373]], "relaxed_in": "r²SCAN+rVV10", "before_relaxation": {"source": "a calculated one from the Alexandria database", "space_group": "P3m1", "cell": {"a": 3.305, "c": 5.534}, "sites": [["B", "1a", 0, 0, 0], ["Se", "1b", "1/3", "2/3", 0.1679], ["F", "1a", 0, 0, 0.7554]]}}, "notes_on_the_results": {"notes": ["Through its 3 Se and 1 F, B shares corners with 6 B (B–Se–B 102°).", "The strongest bonds, judged by their lengths, form layers, and the shortest contact between those is Se–F at 3.41 Å.", "The formation energy is relative to α-rhombohedral B, trigonal Se and F₂ molecules.", "No moments survive from a start with parallel spins.", "The band gap is indirect, from Γ to L. The least direct gap lies at Γ."]}, "run_times": {"relaxation_and_ground_state": ["The learned potential PET-MAD, first guess at the structure, which DFT may not use (3 atoms): 11 s on 4 vCPUs (Intel Xeon).", "r²SCAN+rVV10 single point (3 atoms, 240 k-points, spin-polarised): 8 s on 4 vCPUs (AMD EPYC).", "r²SCAN+rVV10 relaxation, 2 runs (3 atoms): 10 s (240 k-points, 8 steps) and 12 s (972 k-points, 4 steps) on 4 vCPUs (AMD EPYC).", "r²SCAN+rVV10 single point with band energies, 2 runs (3 atoms, 240 k-points): 4 s (bands at 26 k-points) and 8 s (bands at 174 k-points) on 4 vCPUs (AMD EPYC).", "Together these used 3.5 vCPU-minutes."]}}